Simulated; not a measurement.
{"step": "CH3C(CH3)OH* → CH3C(CH3)O* + H*", "face": "Ni(111)", "about": "Part of a network of reactions for the thermal atomic layer deposition of Ni on itself. The slab was cut from the crystal at rev-vdW-DF2's lattice (a = 3.497 Å), and is 6.1 Å thick, with its lowest 50% of atoms held. It's a magnet in rev-vdW-DF2, with up to 0.7 μB on an atom, and the learned potentials that proposed its structures take no spin. In rev-vdW-DF2's tests of this slab with Cl, CO and an adatom, a finer k-mesh than the energies' moved an energy of adsorption by up to 0.01 eV (0.8%), a wider cell (where the site was the same) by 0.007 eV (0.4%), and more held layers by 0.01 eV (0.6%), where the percentages are of those energies' mean size. r²SCAN+rVV10 makes the clean slab a stronger magnet than rev-vdW-DF2 does (0.81 μB an atom against 0.65), and can stand apart on it: counted from CH₄ and H₂, it puts a C atom 0.48 eV higher, against at most 0.13 on the pure metals without spin.", "method": "Plane-wave PAW DFT in our DFT code. rev-vdW-DF2 made the structures and vibrations, from starts that learned potentials proposed, and r²SCAN+rVV10, optB88-vdW and RPBE are single points on those structures. optB88-vdW is close kin to rev-vdW-DF2, so their agreement shows little, and RPBE has no dispersion, so it binds large fragments too weakly. A star marks what is adsorbed. Each fragment is alone in its cell on a clean face, where a film that grows is crowded and rough. Energies are electronic, with no zero-point energy unless they say so. The slab is Ni64, with its lowest 32 atoms held, in a cell of 0.85 nm² by 25 Å, with a dipole correction. Its k-mesh is 2×2 shifted for structures and 3×3 shifted for energies, which are extrapolated from a Gaussian smearing of 0.2 eV. Each energy had a search for lower electronic states. rev-vdW-DF2's also tested for a magnet, and the other methods have spin only where it found one. Wavenumbers are with the slab held still, so by the reduced mass the stretch of a bond to one of its atoms is too low, by up to about half where that atom is much the lighter. Reactants and products are each at their lowest found, and apart, from runs that aren't among those timed here. Atoms count as bonded within 1.22 times the sum of their covalent radii plus 0.1 Å, and hollows of different stacking aren't told apart.", "search": "The learned potential PET-MAD began 18 scans and 40 guesses with the bonds half made, and refined the lowest, which it also tried at 24 other places. Another learned potential climbed from 32 copies of the lowest tops. DFT tried 1 of the lowest paths, and a lower one may exist. Moves between sites and conformers are taken to be faster than the step. One calculator jumped between all these structures, which is the likely cause of any warning on its trajectory's energy.", "known_errors": ["Against 15 barriers of small molecules on Ru, Rh, Ir and NiAl, derived from measurements (three are those of functionals that match molecular beams, one of them RPBE), the mean absolute error was 0.41 eV (46% of the mean size) in rev-vdW-DF2, 0.50 (55%) in r²SCAN+rVV10, 0.35 (39%) in optB88-vdW and 0.16 (18%) in RPBE. On average rev-vdW-DF2 put the 7 from the gas 0.56 eV (77%) too low, the 5 splittings on the surface 0.29 eV (31%) too low and the 3 recombinations 0.28 eV (22%) too high. In rev-vdW-DF2, 29 differences between them of over 0.2 eV (0.87 on average) were 58% off, and 86% had the right sign. So rev-vdW-DF2 missed our pass mark (0.2 eV and 25%, with differences under 50% off and 85% right in sign). RPBE met it. Trends between faces are barely tested. No measured case had a halogen, a precursor or a large ligand, or was on Mo or a silicide.", "A random 162 steps were searched again on PET-MAD alone, about three times as hard and from another seed. In rev-vdW-DF2 its top was over 0.1 eV lower (about 14% of a typical barrier) in 24, and that much higher in 11. Only 10 of the lower ones were converged saddles that lead to the products, and those were at most 0.5 eV lower.", "As a test of the program alone, VASP made r²SCAN+rVV10 single points on the same structures for 1099 steps of smaller fragments without spin. Its barriers differed from our DFT code's by a mean 0.004 eV (0.6% of their mean size), and by at most 0.03."], "outcome": "The top is a saddle that was converged on DFT's forces, with a negative curvature along its mode. DFT relaxations from its two sides gave the structures before and after it. Those could stop at 0.05 eV/Å, so either may be a shelf and no true minimum.", "top_above_the_reactants_eV": {"rev-vdW-DF2": 0.66, "r²SCAN+rVV10": 0.79, "optB88-vdW": 0.7, "RPBE": 0.72, "range": "0.13 eV, 18% of their mean size (0.13 eV without RPBE)"}, "reaction_energy_eV": {"rev-vdW-DF2": -0.54, "r²SCAN+rVV10": -0.69, "optB88-vdW": -0.51, "RPBE": -0.39, "range": "0.30 eV, 56% of their mean size (0.18 eV without RPBE)", "signs": "agree"}, "rates": {"about": "By transition-state theory, at kT/h over the highest in free energy of the top and the two sides, with no tunnelling, diffusion or count of equivalent paths. Where two fragments meet, a constant is per site, and is to be multiplied by both coverages. The adsorbate's atoms vibrate harmonically on a rigid slab, with imaginary modes and those under 50 cm⁻¹ raised to that, which understates the entropy of what is loosely bound.", "°C": [200, 300, 400], "forward": {"rev-vdW-DF2_zero_point_change_to_the_top_eV": -0.21, "rev-vdW-DF2_prefactor_over_the_top_at_300_°C_per_s": "8.1e+12", "log10_rate_constant_per_s": {"rev-vdW-DF2": [8.1, 9.0, 9.7], "r²SCAN+rVV10": [6.7, 7.8, 8.6], "optB88-vdW": [7.7, 8.6, 9.3], "RPBE": [7.4, 8.4, 9.1], "range": [1.4, 1.2, 1.1], "range_without_RPBE": [1.4, 1.2, 1.1]}}, "backward": {"rev-vdW-DF2_zero_point_change_to_the_top_eV": -0.08, "rev-vdW-DF2_prefactor_over_the_top_at_300_°C_per_s": "1.3e+13", "log10_rate_constant_per_s": {"rev-vdW-DF2": [1.1, 3.2, 4.8], "r²SCAN+rVV10": [-1.9, 0.8, 2.7], "optB88-vdW": [0.9, 3.1, 4.7], "RPBE": [2.0, 4.0, 5.4], "range": [3.9, 3.2, 2.7], "range_without_RPBE": [3.0, 2.4, 2.1]}}}, "in_rev-vdW-DF2": {"apart": {"CH3C(CH3)OH*": "C to 1 Ni; O to 1 Ni", "CH3C(CH3)O*": "C to 1 Ni; O to 2 Ni", "H*": "H to 3 Ni"}, "along_the_path": {"before": {"eV_against_the_top_on_the_structures_mesh": -0.66, "parting_O10–H11_Å": 0.98, "bonded": "C to 1 Ni; O to 1 Ni"}, "top": {"eV_against_the_top_on_the_structures_mesh": 0.0, "parting_O10–H11_Å": 1.39, "bonded": "C to 1 Ni; O to 1 Ni; H to 1 Ni"}, "after": {"eV_against_the_top_on_the_structures_mesh": -1.09, "parting_O10–H11_Å": 2.8, "bonded": "C to 1 Ni; O to 2 Ni; H to 3 Ni"}}, "at_the_top": {"bonds_to_the_slab_Å": {"C5–Ni(s)": [2.03], "O10–Ni(s)": [1.99], "H11–Ni(s)": [1.77]}, "own_bonds_Å": {"C1–C5": 1.52, "C5–C6": 1.52, "C5–O10": 1.39}, "bader_charge_e": -0.3, "bader_charges_e": {"C1": 0.01, "C5": 0.42, "C6": 0.01, "O10": -0.95}, "work_function_eV": {"clean": 5.33, "with_it": 4.73}, "d_band_centre_of_the_bonded_atoms_when_clean_eV": -1.46, "moment_of_the_cell_μB": {"clean": 41.45, "with_it": 40.29}, "largest_move_of_a_slab_atom_Å": 0.19, "wavenumbers_cm-1": "1232i 74 103 130 190 200 235 259 308 379 449 518 717 787 894 910 933 942 1025 1147 1155 1329 1343 1383 1400 1412 1417 2866 2886 2918 2947 3005 3013", "structure_Å": "C1 0.00 0.00 2.77; H2 -0.36 0.06 3.82; H3 -0.58 -0.80 2.27; H4 1.06 -0.29 2.78; C5 -0.20 1.35 2.11; C6 0.54 2.47 2.82; H7 0.35 3.45 2.36; H8 0.18 2.51 3.87; H9 1.63 2.29 2.84; O10 -1.56 1.61 1.99; H11 -1.80 2.74 1.21; Ni(s) 0.46 1.28 0.19; Ni(s) -1.99 1.27 0.08; Ni(s) -0.77 3.49 -0.02"}}, "run_times": ["a search for a fragment's poses with the learned potential PET-MAD (75 atoms): 658 s on 16 vCPUs (Intel Xeon).", "a search for a step's saddles with the learned potential PET-MAD (75 atoms): 1,581 s on 16 vCPUs (Intel Xeon).", "rev-vdW-DF2 search for a saddle and its ends in our DFT code, with the learned potential PET-MAD choosing the steps (75 atoms): 878 s on 16 vCPUs (AMD EPYC).", "rev-vdW-DF2 relaxation of a slab in our DFT code (64 atoms): 78 s on 16 vCPUs (AMD EPYC).", "rev-vdW-DF2 single point on a slab in our DFT code, with a search for lower electronic states, 3 runs (64 to 75 atoms): 123 to 319 s each on 16 vCPUs (AMD EPYC).", "r²SCAN+rVV10 single point on a slab in our DFT code, with a search for lower electronic states, 2 runs (64 to 75 atoms): 859 to 1,467 s each on 16 vCPUs (AMD EPYC, Intel Xeon).", "optB88-vdW single point on a slab in our DFT code, with a search for lower electronic states, 2 runs (64 to 75 atoms): 228 to 463 s each on 16 vCPUs (AMD EPYC, Intel Xeon).", "RPBE single point on a slab in our DFT code, with a search for lower electronic states, 2 runs (64 to 75 atoms): 187 to 231 s each on 16 vCPUs (AMD EPYC, Intel Xeon).", "searches for saddles and their ends with a learned potential, and not DFT (75 atoms): 24 s on one shared H100.", "rev-vdW-DF2 force constants of an adsorbate by finite differences in our DFT code, 2 runs (75 atoms): 870 to 1,224 s each on 16 vCPUs (AMD EPYC, Intel Xeon)."]}